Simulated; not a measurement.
{"formula": "Mg2Rh9Ir", "space_group": "P4/mmm", "property": "relaxed structure and formation energy", "method": {"name": "r²SCAN", "program": "dft", "known_error": "On alloys and other crystals with few anions or none in our tests, it missed measured formation enthalpies by 0.05 eV per atom and volumes by 1.5% on average. Its competing phases and elements may have used any of our builds. Put on one zero, their energies agreed within 0.13 meV per atom in nine of ten, but about one magnetic run in fifty ended in another state."}, "notes": ["A learned potential took the relaxation's first steps, and DFT finished it. No distortion of lower symmetry was looked for, except any that an order of spins or orbitals brings, so the crystal may be unstable against one.", "The values with spin–orbit coupling rest on a further run, with no atom moved. All the others leave it out.", "The hull is built from a list of measured and predicted phases of these elements, in the same method. Most of those were relaxed by a learned potential and then loosely by DFT, which in a few left the potential's cell as it was.", "In our tests the cohesive energies of 22 transition metals missed by 0.4 eV per atom on average, and a compound carries its elements' errors in proportion.", "The states at the Fermi level are averaged over about 0.1 eV.", "A label such as Rh1 counts that element's sites, in the structure's order.", "The formation energy is relative to hcp Mg, fcc Rh and fcc Ir.", "Our list of phases has no other structure of this formula, so none was compared."], "structure": {"cell": {"a": 3.818, "c": 11.603}, "sites": [["Mg", "2g", 0, 0, 0.334], ["Rh", "1c", 0.5, 0.5, 0], ["Rh", "2e", 0, 0.5, 0.5], ["Rh", "2h", 0.5, 0.5, 0.3309], ["Rh", "4i", 0, 0.5, 0.161], ["Ir", "1a", 0, 0, 0]], "relaxed_in": "r²SCAN", "before_relaxation": {"source": "a calculated one from the Alexandria database", "space_group": "P4/mmm", "cell": {"a": 3.862, "c": 11.685}, "sites": [["Mg", "2g", 0, 0, 0.3339], ["Rh", "1c", 0.5, 0.5, 0], ["Rh", "2e", 0, 0.5, 0.5], ["Rh", "2h", 0.5, 0.5, 0.3313], ["Rh", "4i", 0, 0.5, 0.1614], ["Ir", "1a", 0, 0, 0]]}}, "values": {"formation_energy_eV_per_atom": -0.143, "energy_above_hull_meV_per_atom": 64, "cohesive_energy_eV_per_atom": 5.1, "band_gap_eV": 0.0, "states_at_fermi_level_per_eV_per_atom": 1.02, "unenhanced_sommerfeld_coefficient_mJ_per_K2_per_mol_of_atoms": 2.4, "density_g_per_cm3": 11.46, "volume_Å3_per_atom": 14.09, "magnetic_order": "none", "formation_energy_with_spin_orbit_eV_per_atom": -0.145, "band_gap_with_spin_orbit_eV": 0.0, "states_at_fermi_level_with_spin_orbit_per_eV_per_atom": 1.0, "dimensions_of_bonding": 3, "is_polar": false, "nearest_neighbours_Å": {"Rh–Ir": 2.67, "Rh–Rh": 2.67, "Mg–Rh": 2.7}, "neighbours": {"Mg": "12 Rh (4 at 2.70, 4 at 2.71 and 4 at 2.77 Å) [cuboctahedron]", "Rh1": "8 Rh at 2.67 Å and 4 Ir at 2.70 Å [cuboctahedron]", "Rh2": "8 Rh (4 at 2.70 and 4 at 2.74 Å) and 4 Mg at 2.71 Å [cuboctahedron]", "Rh3": "4 Mg at 2.70 Å and 8 Rh at 2.74 Å [cuboctahedron]", "Rh4": "8 Rh (2 at 2.67, 4 at 2.70 and 2 at 2.74 Å), 2 Ir at 2.67 Å and 2 Mg at 2.77 Å [cuboctahedron]", "Ir": "12 Rh (8 at 2.67 and 4 at 2.70 Å) [cuboctahedron]"}, "shortest_distances_of_other_pairs_Å": {"Mg–Mg": 3.82, "Ir–Ir": 3.82, "Mg–Ir": 3.87}, "lowest_mixture_of_other_formulas": [{"formula": "MgRh6Ir", "space_group": "Fm-3m", "share_of_atoms": 0.667, "formation_energy_eV_per_atom": -0.177, "structure_is_by_analogy": true}, {"formula": "MgRh3", "space_group": "Imm2", "share_of_atoms": 0.333, "formation_energy_eV_per_atom": -0.267, "structure_is_from": "the Materials Project"}], "energy_above_that_mixture_meV_per_atom": 64}, "notes_on_the_results": {"notes": ["No lower state came from starting with parallel or opposed spins."]}, "run_times": {"relaxation_and_ground_state": ["The learned potential PET-MAD, first guess at the structure, which DFT may not use (12 atoms): 22 s on 4 vCPUs (AMD EPYC).", "r²SCAN single point, 24 runs (12 atoms): from 12 s (243 k-points, light settings) to 83 s (243 k-points, spin-polarised, light settings) on 4 vCPUs, summing to 12 min.", "r²SCAN relaxation, 2 runs (12 atoms, 5 steps): 26 s (256 k-points) and 30 s (486 k-points) on 16 vCPUs (Intel Xeon).", "r²SCAN single point with band energies (12 atoms, 256 k-points, bands at 126 k-points): 6 s on 16 vCPUs (AMD EPYC).", "r²SCAN single point with density of states (12 atoms, 128 k-points, 1,024-point k-mesh for the density of states): 23 s on 4 vCPUs (Intel Xeon).", "r²SCAN+SOC single point with density of states (12 atoms, 128 k-points, 1,024-point k-mesh for the density of states): 28 s on 16 vCPUs (Intel Xeon).", "Together these used 77 vCPU-minutes."]}}